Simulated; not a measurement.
{"property": "core-level binding energies and their shifts (XPS)", "surface": "bare W(110)", "species": "SiH(NMe2)3 (tris(dimethylamino)silane), adsorbed whole. 3 of its N are each bonded to 1 W of the surface.", "structure_from": "r²SCAN+rVV10 in our DFT code relaxed it, after a search with a learned potential. It's the lowest structure found in which the adsorbate stays whole, but the search also met a lower product of a reaction. In that functional it lies at -2.29 eV from the clean slab and the free adsorbate.", "series": ["Core levels after adsorption of the dimethylaminosilanes on bare W(110), changing the number of amino groups", "Core levels after adsorption of SiH(NMe2)3 on the close-packed faces of bare metals, changing the metal", "Core levels after adsorption of SiH(NMe2)3 on the metals, nitrides and oxides that meet in selective deposition, changing the surface"], "slab": "The slab was cut from the bulk crystal, with 4 atomic layers. The lowest 2 are held at the bulk's places. Here its cell has 64 W, Si, 19 H, 6 C and 3 N in all, on 1.13 nm², which makes 0.88 of the added species per nm².", "definition": "A binding energy is the energy that takes one electron out of that atom's core shell, with the other electrons relaxed and the nuclei held, as in the main line of an X-ray photoelectron spectrum (XPS). It counts from the Fermi level. For a shift from a gas, the clean face's work function is added. A shift is this line less the other, so that a positive one is a higher binding energy. Its initial-state part is the change in the depth of the shell's Kohn–Sham level without a hole, and its final-state part is the rest, which is negative where the hole is better screened. Satellites, multiplets and vibrations are left out.", "method": "Plane-wave PAW DFT in VASP 6.6.1, in r²SCAN, RPBE and PBEsol, all on that one structure, with a cutoff of 450 eV, real-space projectors, Gaussian smearing of 0.15 eV, a Γ-centred 3×3 mesh, and the Coulomb kernel cut off across the vacuum. The PAW files are W_sv_GW, Si_GW, H, C and N_GW. Each energy is the difference of two self-consistent total energies, with and without the hole (ΔSCF). The hole is spherical and has no spin, and the rest of the core is frozen. The runs have no spin. The electron goes to the Fermi level. Our own classical correction, for a charge and its mirror image with the calculated dipole, takes out the repulsion of the hole's periodic images. Charges are Bader's, from critic2, and count the hole's own. They're only a rough guide to a shift, since a hole makes its atom's basin swell, and the border between two atoms of one element moves easily. So a species' gain of Bader electrons overstates what the hole draws from the slab, most of all where its atom is bonded to the surface. A bond here is a distance within about 0.4 Å of the sum of two covalent radii.", "scale": "The calculation gives only differences, so each functional is made to match one measured line of each element, which no shift depends on: Si 2p3/2 at 107.1 eV in SiH4 gas (our estimate from the 107.3 eV that Ozaki et al., 2016 give for Si 2p, which we take for the doublet's centre); N 1s at 405.52 eV in NH3 gas (as given by Jana and Herbert, 2023); C 1s at 290.84 eV in CH4 gas (as given by Wang and Chong, 2025); W 4f7/2 at 31.4 eV from the Fermi level in tungsten (as given by the X-Ray Data Booklet).", "known_errors": "Our lab check was on faces of metals, clean and with atoms or small molecules. r²SCAN missed 19 measured shifts of the substrate's own top atoms by 0.07 eV on average, or 20% of their mean size (RPBE by 0.06 eV and PBEsol by 0.06 eV), and by 0.1 at most, and had the right sign in 15 of the 15 of 0.2 eV or more. It missed 34 binding energies by 0.20 eV on average, or 0.05% (RPBE by 0.26 eV and PBEsol by 0.27 eV), and by 0.7 at most. In a change of those from one species or surface to another it missed by 0.29 eV, or 23% of the changes' mean size. That met our own marks. It had no case like this one, with such a species on this sort of substrate, so these values' errors may be larger. On the molecules by which we chose the PAW files, r²SCAN's shifts differed on average from those of all-electron PySCF, whose whole core relaxes, by 0.18 eV for Si (7%; 6 molecules; 0.11 eV in the final-state part alone), 0.04 eV for N (1%; 8 molecules; 0.02 eV in the final-state part alone), 0.05 eV for C (1%; 10 molecules; 0.03 eV in the final-state part alone) and 0.07 eV for W (1%; 4 molecules; 0.03 eV in the final-state part alone). In tests on Al, Cu or Ru, a line moved by 0.02 eV on average and 0.07 at most with the holes twice as far apart, at the same coverage (6 holes, in PBEsol); by 0.01 eV on average and 0.02 at most with a finer k-mesh (6 holes, in PBEsol); by 0.04 eV on average and 0.14 at most with a cutoff of 600 eV and exact projectors (6 holes, in r²SCAN). At the top of a tall species the holes' distance moved one by 0.11 eV. No thicker slab of a metal was tested. No shift of a surface species from a free molecule was checked against measurements, and such a one also has the error of the face's vacuum level. The lines are for this coverage, and include the field of the species in the other cells. In three PBEsol tests outside metals, a quarter of the coverage moved a line by 0.14 to 0.37 eV, or 14 to 27% of the species' change to the vacuum level. A line also depends on its structure: bonds 0.02 Å shorter moved one molecule's Hf 4f by 0.22 eV.", "substrate": {"about": "Its own lines are of a hole in a supercell of 64 atoms of the bulk crystal, at the slab's calculated lattice. The scales' crystals have lattices of their own, so even a pure metal's line can differ a little from the one that sets its scale.", "binding_energy_eV": {"W 4f7/2": {"r²SCAN": 31.39, "RPBE": 31.39, "PBEsol": 31.39}}, "clean_face's_work_function_eV": {"r²SCAN": 4.92, "RPBE": 4.68, "PBEsol": 4.92}, "work_function_with_the_species_in_r²SCAN_eV": 3.36}, "lines": [{"line": "Si 2p3/2", "atom": "Si1", "which_is": "Si in SiH(NMe2)3, bonded to H and 3 N", "atoms_like_it_with_itself": 1, "bond_lengths_ang": {"H": [1.53], "N": [1.87, 1.87, 1.87]}, "height_over_the_clean_face's_outermost_heavy_atom_ang": 2.5, "binding_energy_eV": {"r²SCAN": 101.56, "RPBE": 101.52, "PBEsol": 101.51}, "shifts": [{"from": "free SiH(NMe2)3's Si bonded to H and 3 N", "eV": {"r²SCAN": 0.32, "RPBE": 0.14, "PBEsol": 0.34}, "initial-state_part_in_r²SCAN_eV": 2.95, "final-state_part_in_r²SCAN_eV": -2.63}], "in_r²SCAN": {"bader_charge_without_and_with_the_hole_e": [2.42, 1.72], "species'_gain_of_bader_electrons_with_the_hole": 0.89, "correction_for_the_hole's_images_already_included_eV": -0.01}}, {"line": "N 1s", "atom": "N2", "which_is": "N in SiH(NMe2)3, bonded to 2 C and Si, and to W of the surface", "atoms_like_it_with_itself": 3, "bond_lengths_ang": {"C": [1.48, 1.48], "Si": [1.87], "surface W": [2.27]}, "height_over_the_clean_face's_outermost_heavy_atom_ang": 2.4, "binding_energy_eV": {"r²SCAN": 399.27, "RPBE": 399.29, "PBEsol": 399.42}, "shifts": [{"from": "free SiH(NMe2)3's N bonded to 2 C and Si", "eV": {"r²SCAN": 0.44, "RPBE": 0.28, "PBEsol": 0.43}, "initial-state_part_in_r²SCAN_eV": 3.04, "final-state_part_in_r²SCAN_eV": -2.6}], "in_r²SCAN": {"bader_charge_without_and_with_the_hole_e": [-1.47, -1.32], "species'_gain_of_bader_electrons_with_the_hole": 0.64, "correction_for_the_hole's_images_already_included_eV": -0.02}}, {"line": "C 1s", "atom": "C3", "which_is": "C in SiH(NMe2)3, bonded to 3 H and N", "atoms_like_it_with_itself": 6, "bond_lengths_ang": {"H": [1.09, 1.09, 1.1], "N": [1.48]}, "height_over_the_clean_face's_outermost_heavy_atom_ang": 3.1, "binding_energy_eV": {"r²SCAN": 285.65, "RPBE": 285.61, "PBEsol": 285.57}, "shifts": [{"from": "free SiH(NMe2)3's C bonded to 3 H and N", "eV": {"r²SCAN": -0.57, "RPBE": -0.76, "PBEsol": -0.63}, "initial-state_part_in_r²SCAN_eV": 1.84, "final-state_part_in_r²SCAN_eV": -2.41}], "in_r²SCAN": {"bader_charge_without_and_with_the_hole_e": [0.29, -0.81], "species'_gain_of_bader_electrons_with_the_hole": 0.56, "range_of_the_like_atoms'_initial-state_shifts_from_this_one_eV": [-0.02, 0.03], "correction_for_the_hole's_images_already_included_eV": -0.03}}, {"line": "W 4f7/2", "atom": "W4", "which_is": "surface W bonded to 10 W, and to N of the species", "atoms_like_it_with_itself": 3, "bond_lengths_ang": {"W": "2.74 to 3.21", "species N": [2.27]}, "height_over_the_clean_face's_outermost_heavy_atom_ang": 0.2, "binding_energy_eV": {"r²SCAN": 31.36, "RPBE": 31.36, "PBEsol": 31.36}, "shifts": [{"from": "the substrate's own line", "eV": {"r²SCAN": -0.03, "RPBE": -0.03, "PBEsol": -0.03}, "initial-state_part_in_r²SCAN_eV": 0.12, "final-state_part_in_r²SCAN_eV": -0.15}], "in_r²SCAN": {"bader_charge_without_and_with_the_hole_e": [0.27, -0.34], "range_of_the_like_atoms'_initial-state_shifts_from_this_one_eV": [-0.14, 0.0], "correction_for_the_hole's_images_already_included_eV": 0.0}}], "agreement_of_the_functionals": {"shifts_whose_sign_they_agree_on": 3, "shifts_whose_sign_they_disagree_on": 0, "other_shifts_within_0.1_eV_of_zero_in_one_or_more": 1, "their_mean_span": "0.14 eV, or 41% of the shifts' mean size"}, "clean_face's_top_atoms'_binding_energies_in_r²SCAN_eV": ["W bonded to 10 W, 0.0 Å deep: 31.16", "W bonded to 14 W, 2.2 Å deep: 31.40"], "structure": {"about": "In Å, with z along the outward normal. The atoms with lines are numbered, and the rest of the species and the slab's nearest atoms follow.", "cell_ang": [[10.951, 0.0, 0.0], [-3.65, 10.325, 0.0], [0.0, 0.0, 21.0]], "atoms": ["Si1 0.00 0.00 0.00", "N2 -0.17 -1.86 -0.08", "C3 1.73 2.13 0.59", "W4 1.57 0.85 -2.35", "H -0.02 0.01 1.53", "C -1.38 -2.37 0.61", "C 0.94 -2.59 0.57", "H -1.35 -3.46 0.58", "H -2.29 -2.07 0.11", "H -1.39 -2.04 1.66", "H 1.89 -2.40 0.07", "H 0.75 -3.66 0.47", "H 1.01 -2.32 1.63", "C 2.76 0.04 0.58", "N 1.68 0.81 -0.08", "H 2.93 -0.92 0.10", "H 2.53 -0.11 1.65", "H 3.69 0.61 0.49", "H 1.42 2.04 1.64", "H 1.12 2.86 0.08", "H 2.76 2.49 0.55", "C -2.75 0.50 0.47", "N -1.53 1.07 -0.14", "C -1.43 2.41 0.47", "H -3.02 -0.45 0.02", "H -3.58 1.20 0.27", "H -2.63 0.39 1.55", "H -1.27 2.33 1.56", "H -0.66 3.01 0.01", "H -2.39 2.92 0.30", "W -0.28 -1.77 -2.35", "W -1.19 0.83 -2.38", "W 0.66 3.44 -2.54", "W 4.31 0.84 -2.52", "W 2.49 -1.76 -2.54", "W 7.92 -1.77 -2.54", "W 2.47 2.12 -4.67", "W 0.63 -0.45 -4.64", "W 7.00 0.82 -2.52", "W 12.51 -6.88 -2.52", "W 11.59 -4.35 -2.52", "W 3.39 3.42 -2.52", "W 3.37 -0.45 -4.66", "W -0.25 2.11 -4.65", "W 8.86 -4.34 -2.52", "W 5.20 -1.76 -2.51", "W 3.39 -4.32 -2.51"]}, "run_times": ["the ground state of a slab in VASP, in PBEsol and then RPBE and then r²SCAN (93 atoms): 3,820 s on 16 vCPUs (AMD EPYC).", "a core hole of a slab in VASP, in PBEsol and then RPBE and then r²SCAN, 4 runs (93 atoms): 4,159 to 8,634 s each on 16 vCPUs (AMD EPYC, Intel Xeon)."]}